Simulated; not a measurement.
{"formula": "MgFe2RuC", "space_group": "P4/mmm", "property": "Mössbauer parameters", "of": {"nucleus": "99Ru"}, "method": {"name": "r²SCAN", "program": "dft", "known_error": "In our tests its isomer shifts missed 11 measured ones by 0.06 mm/s on average, of a range of 1.9."}, "notes": ["The parameters are for atoms at rest. Velocities are for the γ ray of 89.4 keV. The coupling is eQVzz, for the excited level's tabulated quadrupole moment Q of +231 mb (Stone, IAEA, INDC(NDS)-0833, 2021).", "The hyperfine field rests on the calculated magnetic order, leaves out its orbital and dipolar parts, which can be as large, and isn't given as a value. In our tests on two oxides, with parallel spins, it was 0.9 and 2.9 times the measured one.", "The isomer shift is against Ru metal, from the density at the nucleus by a straight line that is fitted to the measured shifts of 11 sites. Four of those are complex ions, which we calculated in salts of our own choice. We haven't compared this nucleus's calculated couplings with measured ones.", "The gradients are those of the magnetic state, whose order, uneven filling of the orbitals or slight distortion can give a site a gradient or an asymmetry that the structure's symmetry forbids.", "The remaining notes are on the crystal's structure and ground state.", "r²SCAN puts the magnetic metals Cr, Fe and Co too low in energy beside many of their compounds, so one that has been made can seem unstable, most of all where that element is among its competing phases.", "r²SCAN can give a metal moments that are too large, or that the real one lacks, and can choose the wrong order."], "caution": "The crystal's structure or ground state is in some doubt; see the notes after the results.", "structure": {"cell": {"a": 3.889, "c": 4.05}, "sites": [["Mg", "1a", 0, 0, 0], ["Fe", "2e", 0, 0.5, 0.5], ["Ru", "1c", 0.5, 0.5, 0], ["C", "1d", 0.5, 0.5, 0.5]], "relaxed_in": "r²SCAN", "starting_structure": "a calculated one from the Alexandria database"}, "values": {"sites": {"Ru": {"isomer_shift_mm_per_s": -0.32, "quadrupole_coupling_mm_per_s": -0.77, "Vzz_1e21_V_per_m2": -9.98, "asymmetry": 0.29, "Vzz_axis": "along c (towards a neighbouring C)", "contact_hyperfine_field_T": null}}}, "ground_state": {"method": "r²SCAN", "program": "dft", "energy_above_hull_meV_per_atom": 116, "magnetic_order": "antiferromagnetic"}, "notes_on_the_results": {"notes": ["At Ru the calculation gives a contact hyperfine field of zero.", "By Löwdin's projections, Ru's d orbitals hold 7.56 electrons, and dxy + dx²−y² − (dxz + dyz)/2 − dz² is +0.55, with z along the axis of Vzz. These counts move charge from anions to cations, so they compare only between sites with like neighbours, and to about 0.03 electron. A positive imbalance makes Vzz more positive, but uneven p orbitals, which aren't counted, often outweigh it.", "The remaining notes are on the crystal's structure and ground state.", "In its magnetic order, a distortion strains the crystal by up to 1.3%, which is averaged out in the structure that is given."]}, "run_times": {"this_property": ["r²SCAN single point with electric field gradients, 2 runs (10 atoms, spin-polarised): 1.7 min (1,408 k-points) and 3.5 min (3,300 k-points) on 16 vCPUs (Intel Xeon).", "r²SCAN single point (10 atoms, 768 k-points, spin-polarised): 91 s on 16 vCPUs (Intel Xeon).", "Together these used 1.8 vCPU-hours."]}}